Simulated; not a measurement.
{"series": "Ions by the loss of NEt2 from MCl3(NEt2), in the gas", "what_changes": "the central atom, M", "about": "These values are gathered from the members' own records, and the series may have further members that aren't given here. A pair of members is compared in the methods that have both. The methods disagree on it if two put it in opposite orders, each by more than any stated margin, and it's otherwise too close to tell if one is within that margin. Signs are counted likewise. A percentage is null where the mean size is within the margin. Agreement between methods doesn't show that they're right.", "quantities": [{"quantity": "the threshold at 0 K of dissociative attachment, with the electron on what is lost, in eV", "methods_and_checks": ["A threshold is the least energy that an electron has to bring for the parts at rest, with no barrier or resonance calculated, and a negative one means that the step gives out energy. Single points in PySCF, in a triple-zeta basis with diffuse functions (quadruple zeta for CCSD(T)), on ωB97X-D3(BJ) structures, with a shared spin–orbit shift and, unless the value is vertical, zero-point energy. A member may never have been made. Each ion has the lowest form that any start reached. Other isomers weren't searched for, and may lie lower. Thresholds of attachment aren't checked against measurements."], "members": [{"member": "e⁻ + TiCl3(NEt2) → TiCl3 + NEt2⁻", "ωB97M-V": 2.25, "PBE0-D3(BJ)": 2.43, "r²SCAN-D4": 2.58, "B2GP-PLYP-D3(BJ)": 2.77}, {"member": "e⁻ + ZrCl3(NEt2) → ZrCl3 + NEt2⁻", "ωB97M-V": 3.18, "PBE0-D3(BJ)": 3.2, "r²SCAN-D4": 3.1, "B2GP-PLYP-D3(BJ)": 3.38}, {"member": "e⁻ + HfCl3(NEt2) → HfCl3 + NEt2⁻", "ωB97M-V": 3.56, "PBE0-D3(BJ)": 3.53, "r²SCAN-D4": 3.42, "B2GP-PLYP-D3(BJ)": 3.7}, {"member": "e⁻ + VCl3(NEt2) → VCl3 + NEt2⁻", "note": "In the reference determinant of B2GP-PLYP-D3(BJ), VCl3(NEt2) is a mixture of spins (⟨S²⟩ is 1.44, against 0.75 for a pure doublet), which makes B2GP-PLYP-D3(BJ) less sure.", "ωB97M-V": 1.9, "PBE0-D3(BJ)": 2.09, "r²SCAN-D4": 2.33, "B2GP-PLYP-D3(BJ)": 1.63}, {"member": "e⁻ + MoCl3(NEt2) → MoCl3 + NEt2⁻", "ωB97M-V": 2.16, "PBE0-D3(BJ)": 2.27, "r²SCAN-D4": 2.29, "B2GP-PLYP-D3(BJ)": 2.5}, {"member": "e⁻ + SiCl3(NEt2) → SiCl3 + NEt2⁻", "ωB97M-V": 3.56, "PBE0-D3(BJ)": 3.36, "r²SCAN-D4": 3.16, "B2GP-PLYP-D3(BJ)": 3.51, "CCSD(T)": 3.53}, {"member": "e⁻ + GeCl3(NEt2) → GeCl3 + NEt2⁻", "ωB97M-V": 2.36, "PBE0-D3(BJ)": 2.3, "r²SCAN-D4": 2.11, "B2GP-PLYP-D3(BJ)": 2.48}, {"member": "e⁻ + SnCl3(NEt2) → SnCl3 + NEt2⁻", "ωB97M-V": 1.87, "PBE0-D3(BJ)": 1.79, "r²SCAN-D4": 1.61, "B2GP-PLYP-D3(BJ)": 1.93}], "agreement": {"margin": 0.05, "all methods": {"on_each_member's_sign": {"agree": 8, "disagree": 0}, "on_each_pair's_order": {"agree": 22, "disagree": 4, "too_close_to_tell": 2}}, "PBE0-D3(BJ) against ωB97M-V": {"on_each_member's_sign": {"agree": 8, "disagree": 0}, "on_each_pair's_order": {"agree": 24, "disagree": 1, "too_close_to_tell": 3}, "mean_difference": 0.0162, "mean_absolute_difference_as_percent_of_the_mean_size": 4.2, "mean_absolute_difference_in_changes_between_members_as_percent_of_their_mean_size": 19.7}, "r²SCAN-D4 against ωB97M-V": {"on_each_member's_sign": {"agree": 8, "disagree": 0}, "on_each_pair's_order": {"agree": 22, "disagree": 3, "too_close_to_tell": 3}, "mean_difference": -0.03, "mean_absolute_difference_as_percent_of_the_mean_size": 9.7, "mean_absolute_difference_in_changes_between_members_as_percent_of_their_mean_size": 42.7}, "B2GP-PLYP-D3(BJ) against ωB97M-V": {"on_each_member's_sign": {"agree": 8, "disagree": 0}, "on_each_pair's_order": {"agree": 24, "disagree": 1, "too_close_to_tell": 3}, "mean_difference": 0.132, "mean_absolute_difference_as_percent_of_the_mean_size": 8.2, "mean_absolute_difference_in_changes_between_members_as_percent_of_their_mean_size": 34.0}}}, {"quantity": "the threshold at 0 K of dissociative ionisation, in eV", "methods_and_checks": ["A threshold is the least energy that an electron has to bring for the parts at rest, with no barrier or resonance calculated, and a negative one means that the step gives out energy. Single points in PySCF, in a triple-zeta basis with diffuse functions (quadruple zeta for CCSD(T)), on ωB97X-D3(BJ) structures, with a shared spin–orbit shift and, unless the value is vertical, zero-point energy. A member may never have been made. Each ion has the lowest form that any start reached. Other isomers weren't searched for, and may lie lower. The check that follows covers only the members that are marked as within it. On 16 measured thresholds of dissociative ionisation (of halomethanes, three hydrides and three carbonyls), ωB97M-V is off by a mean of 0.25 eV (2.1%), which passes the limit of 3% that was set beforehand, as do its trends."], "members": [{"member": "e⁻ + TiCl3(NEt2) → TiCl3⁺ + NEt2 + 2 e⁻", "ωB97M-V": 12.08, "PBE0-D3(BJ)": 11.98, "r²SCAN-D4": 11.85, "B2GP-PLYP-D3(BJ)": 12.19}, {"member": "e⁻ + ZrCl3(NEt2) → ZrCl3⁺ + NEt2 + 2 e⁻", "ωB97M-V": 11.72, "PBE0-D3(BJ)": 11.59, "r²SCAN-D4": 11.47, "B2GP-PLYP-D3(BJ)": 11.88}, {"member": "e⁻ + HfCl3(NEt2) → HfCl3⁺ + NEt2 + 2 e⁻", "ωB97M-V": 12.0, "PBE0-D3(BJ)": 11.86, "r²SCAN-D4": 11.8, "B2GP-PLYP-D3(BJ)": 12.13}, {"member": "e⁻ + MoCl3(NEt2) → MoCl3⁺ + NEt2 + 2 e⁻", "ωB97M-V": 11.93, "PBE0-D3(BJ)": 11.83, "r²SCAN-D4": 11.66, "B2GP-PLYP-D3(BJ)": 12.03}, {"member": "e⁻ + SiCl3(NEt2) → SiCl3⁺ + NEt2 + 2 e⁻", "ωB97M-V": 11.97, "PBE0-D3(BJ)": 11.89, "r²SCAN-D4": 11.74, "B2GP-PLYP-D3(BJ)": 12.01, "CCSD(T)": 12.09}, {"member": "e⁻ + GeCl3(NEt2) → GeCl3⁺ + NEt2 + 2 e⁻", "ωB97M-V": 11.51, "PBE0-D3(BJ)": 11.41, "r²SCAN-D4": 11.31, "B2GP-PLYP-D3(BJ)": 11.61}, {"member": "e⁻ + SnCl3(NEt2) → SnCl3⁺ + NEt2 + 2 e⁻", "ωB97M-V": 11.2, "PBE0-D3(BJ)": 11.06, "r²SCAN-D4": 10.99, "B2GP-PLYP-D3(BJ)": 11.28}], "agreement": {"margin": 0.05, "all methods": {"on_each_member's_sign": {"agree": 7, "disagree": 0}, "on_each_pair's_order": {"agree": 17, "disagree": 0, "too_close_to_tell": 4}}, "PBE0-D3(BJ) against ωB97M-V": {"on_each_member's_sign": {"agree": 7, "disagree": 0}, "on_each_pair's_order": {"agree": 18, "disagree": 0, "too_close_to_tell": 3}, "mean_difference": -0.113, "mean_absolute_difference_as_percent_of_the_mean_size": 1.0, "mean_absolute_difference_in_changes_between_members_as_percent_of_their_mean_size": 7.5}, "r²SCAN-D4 against ωB97M-V": {"on_each_member's_sign": {"agree": 7, "disagree": 0}, "on_each_pair's_order": {"agree": 18, "disagree": 0, "too_close_to_tell": 3}, "mean_difference": -0.227, "mean_absolute_difference_as_percent_of_the_mean_size": 1.9, "mean_absolute_difference_in_changes_between_members_as_percent_of_their_mean_size": 8.5}, "B2GP-PLYP-D3(BJ) against ωB97M-V": {"on_each_member's_sign": {"agree": 7, "disagree": 0}, "on_each_pair's_order": {"agree": 19, "disagree": 0, "too_close_to_tell": 2}, "mean_difference": 0.103, "mean_absolute_difference_as_percent_of_the_mean_size": 0.9, "mean_absolute_difference_in_changes_between_members_as_percent_of_their_mean_size": 12.1}}}, {"quantity": "the threshold at 0 K of dissociative attachment, with the electron on what remains, in eV", "methods_and_checks": ["A threshold is the least energy that an electron has to bring for the parts at rest, with no barrier or resonance calculated, and a negative one means that the step gives out energy. Single points in PySCF, in a triple-zeta basis with diffuse functions (quadruple zeta for CCSD(T)), on ωB97X-D3(BJ) structures, with a shared spin–orbit shift and, unless the value is vertical, zero-point energy. A member may never have been made. Each ion has the lowest form that any start reached. Other isomers weren't searched for, and may lie lower. Thresholds of attachment aren't checked against measurements."], "members": [{"member": "e⁻ + TiCl3(NEt2) → TiCl3⁻ + NEt2", "ωB97M-V": 0.73, "PBE0-D3(BJ)": 0.97, "r²SCAN-D4": 1.34, "B2GP-PLYP-D3(BJ)": 1.44}, {"member": "e⁻ + ZrCl3(NEt2) → ZrCl3⁻ + NEt2", "note": "The methods disagree on the spin of ZrCl3⁻: the triplet is lower in PBE0-D3(BJ), by up to 0.02 eV. The relaxed ZrCl3⁻ is taken as the singlet in every method. In the reference determinant of B2GP-PLYP-D3(BJ), ZrCl3⁻ is a mixture of spins (⟨S²⟩ is 0.62, against 0.00 for a pure singlet), which makes B2GP-PLYP-D3(BJ) less sure.", "ωB97M-V": 2.42, "PBE0-D3(BJ)": 2.49, "r²SCAN-D4": 2.41, "B2GP-PLYP-D3(BJ)": 2.75}, {"member": "e⁻ + HfCl3(NEt2) → HfCl3⁻ + NEt2", "ωB97M-V": 2.88, "PBE0-D3(BJ)": 2.91, "r²SCAN-D4": 2.92, "B2GP-PLYP-D3(BJ)": 3.04}, {"member": "e⁻ + MoCl3(NEt2) → MoCl3⁻ + NEt2", "ωB97M-V": 0.3, "PBE0-D3(BJ)": 0.46, "r²SCAN-D4": 0.58, "B2GP-PLYP-D3(BJ)": 0.78}, {"member": "e⁻ + SiCl3(NEt2) → SiCl3⁻ + NEt2", "ωB97M-V": 1.19, "PBE0-D3(BJ)": 1.14, "r²SCAN-D4": 1.07, "B2GP-PLYP-D3(BJ)": 1.33, "CCSD(T)": 1.35}, {"member": "e⁻ + GeCl3(NEt2) → GeCl3⁻ + NEt2", "ωB97M-V": -0.85, "PBE0-D3(BJ)": -0.86, "r²SCAN-D4": -1.0, "B2GP-PLYP-D3(BJ)": -0.66}, {"member": "e⁻ + SnCl3(NEt2) → SnCl3⁻ + NEt2", "ωB97M-V": -1.56, "PBE0-D3(BJ)": -1.62, "r²SCAN-D4": -1.76, "B2GP-PLYP-D3(BJ)": -1.53}], "agreement": {"margin": 0.05, "all methods": {"on_each_member's_sign": {"agree": 7, "disagree": 0}, "on_each_pair's_order": {"agree": 20, "disagree": 1}}, "PBE0-D3(BJ) against ωB97M-V": {"on_each_member's_sign": {"agree": 7, "disagree": 0}, "on_each_pair's_order": {"agree": 21, "disagree": 0}, "mean_difference": 0.0543, "mean_absolute_difference_as_percent_of_the_mean_size": 6.2, "mean_absolute_difference_in_changes_between_members_as_percent_of_their_mean_size": 6.7}, "r²SCAN-D4 against ωB97M-V": {"on_each_member's_sign": {"agree": 7, "disagree": 0}, "on_each_pair's_order": {"agree": 20, "disagree": 1}, "mean_difference": 0.0643, "mean_absolute_difference_as_percent_of_the_mean_size": 14.2, "mean_absolute_difference_in_changes_between_members_as_percent_of_their_mean_size": 16.6}, "B2GP-PLYP-D3(BJ) against ωB97M-V": {"on_each_member's_sign": {"agree": 7, "disagree": 0}, "on_each_pair's_order": {"agree": 20, "disagree": 1}, "mean_difference": 0.291, "mean_absolute_difference_as_percent_of_the_mean_size": 20.5, "mean_absolute_difference_in_changes_between_members_as_percent_of_their_mean_size": 13.9}}}]}